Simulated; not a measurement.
{"formula": "LaPdBi", "space_group": "F-43m", "property": "relaxed structure and ground state", "method": {"name": "LAK", "program": "VASP 6.6.1", "in_general": "The crystal is relaxed with density functional theory in VASP, a plane-wave PAW code, using LAK, a meta-GGA functional, with spin. DFT starts from a learned potential's guess (PET-MAD or PET-OMat) where that lies near the starting structure, and from the starting structure too where the guess goes far. A few collinear magnetic orders are tried wherever a moment survives, and the relaxation keeps the starting symmetry unless such an order lowers it. All this is at 0 K, for perfectly ordered crystals, without zero-point energy, spin–orbit coupling, a Hubbard U or long-range dispersion forces. VASP gives the energies, forces and stresses, and our own optimiser moves the atoms and the cell, with the stress corrected for the finite cutoff.", "caveats": ["Spin–orbit coupling, which is left out, may narrow or close this gap. In our tests on 266 insulators with bismuth, pooled over methods from PBE and r²SCAN to hybrids and G₀W₀, it took 0.45 eV off the gap in the median, and up to 1.7."]}, "structure": {"cell": {"a": 7.082}, "sites": [["La", "4a", 0, 0, 0], ["Pd", "4c", 0.25, 0.25, 0.25], ["Bi", "4b", 0.5, 0.5, 0.5]], "relaxed_in": "LAK", "starting_structure": "a calculated one from the Materials Project", "before_relaxation": {"space_group": "F-43m", "cell": {"a": 6.925}, "sites": [["La", "4a", 0, 0, 0], ["Pd", "4c", 0.25, 0.25, 0.25], ["Bi", "4b", 0.5, 0.5, 0.5]]}}, "values": {"volume_Å3_per_atom": 29.6, "density_g_per_cm3": 8.49, "formation_energy_eV_per_atom": -0.975, "band_gap_eV": 0.41, "least_direct_gap_eV": 0.44, "magnetic_order": "none"}, "notes_on_the_results": {"notes": ["Relaxed LaPdBi: space group F-43m, 3 atoms in the primitive cell, 29.60 Å³ per atom, 8.49 g/cm³", "Neighbours: La has 4 Pd at 3.07 Å and 6 Bi at 3.54 Å. Pd has 4 Bi at 3.07 Å and 4 La at 3.07 Å. Bi has 4 Pd at 3.07 Å and 6 La at 3.54 Å.", "Formation energy: −0.975 eV per atom, from double hcp La (space group P6_3/mmc, antiferromagnetic in LAK, unlike the real metal), fcc Pd (space group Fm-3m, ferromagnetic in LAK, unlike the real metal) and rhombohedral Bi (space group R-3m).", "Magnetism: no moments survive from a start with parallel spins.", "Band gap (LAK): 0.41 eV, indirect, from Γ to a point near k = (0.79, 0, 0). The least direct gap is 0.44 eV, at Γ. Spin–orbit coupling, which is left out, may narrow or close this gap. In our tests on 266 insulators with bismuth, pooled over methods from PBE and r²SCAN to hybrids and G₀W₀, it took 0.45 eV off the gap in the median, and up to 1.7. Here k is in the reciprocal axes of the conventional cell."]}, "run_times": {"this_calculation": ["VASP, LAK single point, 2 runs (3 atoms): 45 s (4×4×4 k-mesh, spin-polarised, light settings) and 50 s (6×6×6 k-mesh) on 4 vCPUs (AMD EPYC).", "The learned potential PET-OMat, finite-difference Hessian to precondition DFT's relaxation (3 atoms): 8 s on 4 vCPUs (Intel Xeon).", "VASP, LAK relaxation (3 atoms, 5×5×5 k-mesh, 4 steps): 2.0 min on 4 vCPUs (AMD EPYC).", "VASP, LAK single point with band energies (3 atoms, 6×6×6 k-mesh, bands at 76 k-points): 2.7 min on 4 vCPUs (AMD EPYC).", "Together these used 26 vCPU-minutes."]}}